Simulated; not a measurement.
{"property": "energy of a planar fault", "host": "AlSb", "host_structure": "zinc-blende", "fault": "antiphase boundary on (1 1 0)", "condition": "−3% of normal strain", "series": ["The antiphase boundary on (1 1 0) in zinc-blende AlSb, by normal strain"], "definition": "The energy is the excess over the perfect crystal, for each unit of the fault's area. The two elements change places across the boundary, so that as built like atoms bond, as many of each. The strain lies along the normal, with the plane's lattice held, and the crystal free to shear. Every functional's energy is at r²SCAN's constant normal stress, and counts the work done against that, which is most of the strain's effect, so their agreement on it says little.", "method": "r²SCAN in our DFT code, with plane waves and PAW, in a periodic cell of 56 atoms with no vacuum, and two boundaries in its 59 Å. Its structure was searched for in the unstrained neutral crystal. The learned potential PET-MAD relaxed 4 shaken starts, and 4 in cells doubled in the plane. r²SCAN relaxed the ideal structure, the potential's lowest and a shake of the best, with the atoms and the cell's third vector free. No atom was added or removed. The best was then shaken and relaxed again with the normal strain, so a quite different form that this favours would be missed. The plane waves faded out smoothly about a cutoff of 300 eV, with Gaussian smearing of 0.01 eV, and energies are taken to zero width. It was relaxed on 6×5×1 k-points, and its energy is on 11×8×1. Our DFT code's search for lower electronic states ran on each final structure, and included magnetic ones. HSE06, PBEsol and LDA repeated it as single points on r²SCAN's structures, at 300, 300 and 300 eV. The structures were scaled by 0.997 for PBEsol and 0.989 for LDA, which brings the pure host to that functional's own volume. HSE06 took the coarser mesh, and its energies add r²SCAN's change from that to the finer one. TASK gave band edges alone. As one of a random few per cent, r²SCAN's single points were repeated in VASP 6.6.1, at 520 eV and from our DFT code's moments, on the coarser mesh and with our DFT code's change to the finer one added. There is no spin–orbit coupling, and no vibration or temperature. Neighbours are listed out to 3.26 Å, or to 1.22 times the nearest one's distance if that is more.", "known_errors": "Boundaries of this sort haven't been checked against measurements. Cells half as long again moved 14 faults' energies by 1.2 mJ/m² (0.5%) on average, and at most by 9 (2.5%). A search with about three times the starts changed none of 19 boundaries drawn at random. The effect of strain or of carriers hasn't been checked against measurements.", "fault_energy_mJ_per_m2": {"r2SCAN": 463, "HSE06": 449, "PBEsol": 411, "LDA": 430, "r2SCAN in VASP": 455}, "agreement": "The methods agree on the sign. They span 52, or 12% of their mean size.", "band_edges": {"about": "These are one-electron levels of the repeated cell, with no exciton. Each shift is from the perfect crystal's edge, aligned by the atoms' potentials midway between faults, and a narrowing over the gap means that the bands overlap. r²SCAN looked for the edges at the crystal's valleys and along lines of the plane's zone, and the other functionals took its best k-points, which are in the cell's first two reciprocal vectors. A share is a level's within 4 Å of a fault's middle, where 29% of the atoms lie. A level that the fault binds weakly or repels depends on the faults' spacing. A shift away from the gap comes from the repetition, and a lone fault has none. Against 12 measured falls of an exciton's energy at stacking faults, HSE06's narrowing had a median error of 23% (0.03 eV). It was within 15% for six of seven faults in 4H-SiC and 78% too large for the (4,1) fault, and 31 to 52% too small in GaN, ZnO and GaAs. Other boundaries' levels weren't checked. Cells half as long again moved five narrowings by 0.02 eV (14%) on average, and more than doubled 3C-SiC's, which is polar.", "HSE06": {"perfect_gap_eV": 1.508, "narrowing_eV": 0.297, "last_filled_level": {"shift_eV": 0.239, "share_near_a_fault": 0.5, "k_in_the_plane": [0.0, 0.0]}, "first_empty_level": {"shift_eV": -0.058, "share_near_a_fault": 0.43, "k_in_the_plane": [0.45, 0.0]}}, "r2SCAN": {"perfect_gap_eV": 1.241, "narrowing_eV": 0.307, "last_filled_level": {"shift_eV": 0.251, "share_near_a_fault": 0.51, "k_in_the_plane": [0.0, 0.0]}, "first_empty_level": {"shift_eV": -0.056, "share_near_a_fault": 0.44, "k_in_the_plane": [0.45, 0.0]}}, "TASK": {"perfect_gap_eV": 1.869, "narrowing_eV": 0.434, "last_filled_level": {"shift_eV": 0.342, "share_near_a_fault": 0.58, "k_in_the_plane": [0.0, 0.0]}, "first_empty_level": {"shift_eV": -0.092, "share_near_a_fault": 0.48, "k_in_the_plane": [0.45, 0.0]}}, "agreement_on_the_narrowing": "The methods agree on the sign. They span 0.137, or 40% of their mean size."}, "at_the_fault_r2SCAN": {"energy_for_each_cell_of_the_plane_meV": 779.2, "area_of_that_cell_ang2": 26.99, "on_the_coarser_mesh_mJ_per_m2": 462, "expansion_along_the_normal_ang": 0.048, "nearest_inequivalent_atoms": [{"element": "Al", "height_ang": -5.33, "neighbours_ang": "1 Sb at 2.632, 1 Sb at 2.638, 2 Sb at 2.657"}, {"element": "Sb", "height_ang": -5.31, "neighbours_ang": "2 Al at 2.643, 2 Al at 2.657"}, {"element": "Al", "height_ang": -3.21, "neighbours_ang": "1 Sb at 2.644, 3 Sb at 2.651"}, {"element": "Sb", "height_ang": -3.21, "neighbours_ang": "1 Al at 2.632, 3 Al at 2.652"}, {"element": "Sb", "height_ang": -1.17, "neighbours_ang": "1 Al at 2.649, 2 Al at 2.675, 1 Sb at 2.806"}, {"element": "Al", "height_ang": -0.99, "neighbours_ang": "1 Al at 2.514, 1 Sb at 2.651, 2 Sb at 2.675"}]}, "perfect_crystal_r2SCAN": {"space_group": "F-43m (216)", "unstrained_cell_to_which_the_indices_refer": {"a_ang": 6.178, "b_ang": 6.178, "c_ang": 6.178, "alpha": 90.0, "beta": 90.0, "gamma": 90.0}, "bulk_modulus_at_fixed_shape_and_sites_GPa": 56, "unstrained_gap_eV": 1.5, "stress_xx_yy_zz_GPa_tension_positive": [-0.7, -1.3, -3.4], "atoms": [{"element": "Al", "neighbours_ang": "2 Sb at 2.639, 2 Sb at 2.658", "bader_charge_e": 1.87}, {"element": "Sb", "neighbours_ang": "2 Al at 2.639, 2 Al at 2.658", "bader_charge_e": -1.87}]}, "structure_r2SCAN": {"space_group": "Pnnm (58)", "cell_ang": [[4.368, 0.0, 0.0], [0.0, 6.178, 0.0], [0.0, 0.0, 59.419]], "atoms_ang": ["Al 2.184 3.201 1.013", "Sb 0.000 4.716 1.020", "Al 0.000 0.112 3.139", "Sb 2.184 1.627 3.131", "Al 2.184 3.201 5.249", "Sb 0.000 4.716 5.259", "Al 0.000 0.113 7.379", "Sb 2.184 1.627 7.366", "Al 2.184 3.203 9.482", "Sb 0.000 4.716 9.501", "Al 0.000 0.141 11.604", "Sb 2.184 1.644 11.603", "Al 2.184 3.096 13.822", "Sb 0.000 4.631 13.646", "Sb 0.000 0.013 15.978", "Al 2.184 1.548 15.802", "Sb 2.184 3.000 18.021", "Al 0.000 4.503 18.020", "Sb 0.000 -0.072 20.123", "Al 2.184 1.441 20.142", "Sb 2.184 3.017 22.258", "Al 0.000 4.531 22.245", "Sb 0.000 -0.072 24.365", "Al 2.184 1.443 24.375", "Sb 2.184 3.017 26.493", "Al 0.000 4.532 26.485", "Sb 0.000 -0.072 28.604", "Al 2.184 1.443 28.611", "Sb 2.184 3.017 30.729", "Al 0.000 4.532 30.723", "Sb 0.000 -0.072 32.841", "Al 2.184 1.443 32.849", "Sb 2.184 3.017 34.968", "Al 0.000 4.532 34.959", "Sb 0.000 -0.072 37.076", "Al 2.184 1.442 37.088", "Sb 2.184 3.017 39.211", "Al 0.000 4.530 39.192", "Sb 0.000 -0.089 41.313", "Al 2.184 1.414 41.314", "Sb 2.184 3.102 43.356", "Al 0.000 4.637 43.531", "Al 0.000 0.007 45.512", "Sb 2.184 1.542 45.688", "Al 2.184 3.230 47.729", "Sb 0.000 4.733 47.730", "Al 0.000 0.114 49.851", "Sb 2.184 1.627 49.833", "Al 2.184 3.202 51.955", "Sb 0.000 4.716 51.967", "Al 0.000 0.112 54.084", "Sb 2.184 1.627 54.075", "Al 2.184 3.201 56.195", "Sb 0.000 4.716 56.202", "Al 0.000 0.113 58.320", "Sb 2.184 1.628 58.314"]}, "run_times": ["r²SCAN relaxation of the perfect crystal, in our DFT code (2 atoms): 8 s on 8 vCPUs (AMD EPYC).", "a search of a boundary's structures on the learned potential PET-MAD (56 atoms): 66 s on 16 vCPUs (AMD EPYC).", "r²SCAN relaxation of a fault, with single points of it and of the perfect crystal, in our DFT code (56 atoms): 586 s on 16 vCPUs (Intel Xeon).", "r²SCAN relaxation of a fault under its strain or carriers, with single points of it and of the perfect crystal, in our DFT code (56 atoms): 258 s on 16 vCPUs (AMD EPYC).", "HSE06 single points on r²SCAN's structures, in our DFT code (56 atoms): 502 s on 16 vCPUs (AMD EPYC).", "PBEsol search for the perfect crystal's volume, in our DFT code (2 atoms): 4 s on 8 vCPUs (AMD EPYC).", "PBEsol single points on r²SCAN's structures, in our DFT code (56 atoms): 214 s on 16 vCPUs (Intel Xeon).", "LDA search for the perfect crystal's volume, in our DFT code (2 atoms): 4 s on 8 vCPUs (AMD EPYC).", "LDA single points on r²SCAN's structures, in our DFT code (56 atoms): 99 s on 16 vCPUs (AMD EPYC).", "TASK single points on r²SCAN's structures, in our DFT code (56 atoms): 524 s on 16 vCPUs (Intel Xeon)."]}